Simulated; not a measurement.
{"material": "Zn0.67Mg0.33O with Zr on 2.08% of the cation sites and compensating vacancies on 2.08% of the cation sites, stress-free", "series": ["Zn0.67Mg0.33O with 1 X on cation sites and 1 cation vacancy, in a cell of 48 formula units, stress-free: the element X changes", "Zn0.67Mg0.33O with n Zr on cation sites and n cation vacancies, in a cell of 48 formula units, stress-free: the number n changes"], "method": "Plane-wave PAW DFT in our DFT code, with static nuclei, in a neutral periodic cell of 48 formula units, Zn30Mg16ZrO48. Structures were searched with the learned potential PET-MAD, which also proposed the steps, and relaxed on r²SCAN+rVV10's forces at the k-point (¼, ¼, ¼). Values in r²SCAN, PBEsol and LDA are each relaxed again in that functional, on its own lattice, and HSE06's are single points on the r²SCAN+rVV10 structures. Energies, gaps and charges are taken on four k-points that include Γ, after a search for lower electronic states, which also tries spin in the main method, and in the others if the gap is narrow. A gap is between the last filled and the first empty level there, a defect's included. The smooth cutoff is centred at 570 eV, or 510 eV in HSE06. The cell's size and c/a are free, and it keeps its hexagonal shape. The cations are in one fixed quasi-random arrangement. Coordinations are Hoppe's effective ones, with their weighted bond lengths. The dopants' and vacancies' sites aren't searched again in the reversed state, so it can differ in energy. Uniform reversal is a climbing elastic band on which the columns of atoms along c are held in step. The atoms are otherwise free. A barrier is its top over the starting state. That top wasn't tested for a second unstable direction, so a lower way may lie beside it. The polarisation is half the charge that a reversal moves along c, by Berry phases. Those phases, and the images' and the reversed state's energies, are at (¼, ¼, ¼). The steepest slope is the field along c at which the band's own path would run downhill throughout. Nothing is relaxed in a field, so it only estimates the intrinsic coercive field. Real films switch by nuclei and moving walls, at lower fields. The free path holds no atoms, and its barrier depends on the cell's size. It was searched with PET-MAD, on which its way between the saddles rests. The other methods have only the saddle that is highest in the main one.", "known_errors": ["The checks against measurements give mean differences, for r²SCAN+rVV10 unless another method is named. Our marks were set beforehand. A value's is in brackets, and changes between compositions or stresses have to be within 50% of their size, with 80% going the right way.", "The polarisation, against the remanent one of AlScN, AlBN, AlYN, AlGdN, GaScN and ZnMgO films: 7% off on 15 values (mark 10%); the changes are 37% off; 6 of 6 go the right way. This met our marks.", "The steepest slope of a uniform reversal's energy against its polarisation, in stress-free cells, against alloy films' coercive fields: 4.0 times as large on 9 values (mark 50%). This missed our marks. In clamped AlScN it's 6 times. Films switch by nuclei and moving walls.", "That slope's relative changes, against those of coercive fields: the changes are 39% off; 12 of 14 go the right way. This met our marks.", "Barriers have no measured values. Other dopants weren't checked, nor the effects of vacancies.", "VASP's r²SCAN+rVV10 differs by 1% on 6 barriers (of 228 meV per formula unit on average).", "In undoped crystals, on 24 barriers (of 409 meV per formula unit on average), the differences from the RPA are 3% for r²SCAN+rVV10, 4% for r²SCAN, 8% for PBEsol, 4% for LDA and 2% for HSE06.", "The free path is searched twice, the second time harder, and the lower sound one is kept. ", "Our DFT code warns that the Berry phases' mesh is coarse, but 2×2×4 k-points changed 7 polarisations by 0.2% at most.", "Another quasi-random arrangement of the dopants changed 12 uniform barriers by 4% on average, and 19 meV per formula unit at most."], "starting_state": {"r²SCAN+rVV10": {"a_A": 3.267, "c_A": 5.078, "c_over_a": 1.554, "mean_u": 0.3987, "least_and_most_buckling_of_a_column_A": [0.03, 0.57], "volume_per_cation_site_A3": 23.47, "by_element": {"Zn": {"coordination": 4.0, "bond_A": 1.971, "bader_charge_e": 1.28}, "Mg": {"coordination": 4.0, "bond_A": 1.964, "bader_charge_e": 1.74}, "Zr": {"coordination": 4.7, "bond_A": 2.036, "bader_charge_e": 2.58}, "O": {"coordination": 3.9, "bond_A": 1.97, "bader_charge_e": -1.43}}}, "gap_eV": {"r²SCAN+rVV10": 1.87, "HSE06": 3.13}}, "uniform_reversal": {"by the layered hexagonal structure": {"motion": "Each buckled layer flattens, and buckles the other way.", "barrier_meV_per_formula_unit": {"r²SCAN+rVV10": 25.8, "r²SCAN": 33.2, "PBEsol": 33.2, "LDA": 30.8, "HSE06": 40.9}, "polarisation_uC_per_cm2": {"r²SCAN+rVV10": 71.4, "r²SCAN": 71.9, "PBEsol": 72.2, "LDA": 73.9}, "steepest_slope_as_a_field_there_and_back_MV_per_cm": {"r²SCAN+rVV10": [4.9, 7.0], "r²SCAN": [6.5, 8.7], "PBEsol": [6.2, 8.4], "LDA": [5.7, 8.1]}, "reversed_state's_energy_meV_per_formula_unit": {"r²SCAN+rVV10": 2.1, "r²SCAN": 1.7, "PBEsol": 1.6, "LDA": 2.2}, "r²SCAN+rVV10": {"anions'_mean_travel_against_the_cations_A": 1.046, "effective_charge_of_an_anion_over_that_travel_e": -2.0, "images": {"charge_switched_uC_per_cm2": [0.0, 5.5, 12.7, 22.4, 35.4, 52.0, 77.4, 101.7, 112.7, 123.3, 131.4, 137.7, 142.8], "energy_meV_per_formula_unit": [0.0, 2.1, 7.1, 13.2, 17.8, 18.7, 20.1, 25.9, 24.2, 18.6, 11.2, 4.8, 2.1], "largest_force_left_eV_per_A": 0.03}}, "top": {"r²SCAN+rVV10": {"a_A": 3.39, "c_A": 4.564, "c_over_a": 1.346, "mean_u": 0.5403, "least_and_most_buckling_of_a_column_A": [-0.21, -0.01], "volume_per_cation_site_A3": 22.72, "by_element": {"Zn": {"coordination": 4.1, "bond_A": 1.995, "bader_charge_e": 1.29}, "Mg": {"coordination": 4.3, "bond_A": 2.0, "bader_charge_e": 1.74}, "Zr": {"coordination": 4.9, "bond_A": 2.023, "bader_charge_e": 2.57}, "O": {"coordination": 4.1, "bond_A": 1.998, "bader_charge_e": -1.44}}}, "gap_eV": {"r²SCAN+rVV10": 2.23, "HSE06": 3.49}}}}, "lowest_free_path_found": {"search": "PET-MAD relaxed 10 paths, towards 1 reversed state. The one that was kept, by its r²SCAN+rVV10 top, began as the route by the layered hexagonal structure, taken as a moving front. It has 2 high summits in PET-MAD, of which r²SCAN+rVV10 refined 1.", "barrier_meV_per_formula_unit": {"r²SCAN+rVV10": 23.5, "r²SCAN": 30.8, "PBEsol": 30.8, "LDA": 28.1, "HSE06": 38.7}, "r²SCAN+rVV10": {"barrier_eV_per_cell": 1.13, "barrier_over_the_lowest_uniform_one": 0.91, "columns_at_the_top": {"under a fifth of the way": 0, "on their way": 23, "over four fifths of the way": 1}}, "top": {"r²SCAN+rVV10": {"a_A": 3.392, "c_A": 4.558, "c_over_a": 1.344, "mean_u": 0.5375, "least_and_most_buckling_of_a_column_A": [-0.22, 0.05], "volume_per_cation_site_A3": 22.71, "by_element": {"Zn": {"coordination": 4.0, "bond_A": 1.992, "bader_charge_e": 1.29}, "Mg": {"coordination": 4.3, "bond_A": 2.004, "bader_charge_e": 1.74}, "Zr": {"coordination": 4.9, "bond_A": 2.022, "bader_charge_e": 2.57}, "O": {"coordination": 4.1, "bond_A": 1.998, "bader_charge_e": -1.44}}}, "gap_eV": {"r²SCAN+rVV10": 2.23, "HSE06": 3.49}}}, "changes": {"from": "ZnO with Mg on 33.3% of the cation sites, stress-free", "the barrier to uniform reversal by the layered hexagonal structure, in meV per formula unit": {"r²SCAN+rVV10": -25.4, "r²SCAN": -26.6, "PBEsol": -26.1, "LDA": -25.6, "HSE06": -29.1, "methods_agree_on_the_sign": "yes"}, "the barrier on the lowest free path found, in meV per formula unit": {"r²SCAN+rVV10": -27.6, "r²SCAN": -29.0, "PBEsol": -28.5, "LDA": -28.2, "HSE06": -31.3, "methods_agree_on_the_sign": "yes", "note": "The two paths differ in kind, as only one has its rows in step at its top."}, "the polarisation that reverses by the layered hexagonal structure, in μC/cm²": {"r²SCAN+rVV10": -11.1, "r²SCAN": -10.3, "PBEsol": -10.4, "LDA": -11.0, "methods_agree_on_the_sign": "yes"}}, "r²SCAN+rVV10_structure_at_the_top_by_the_layered_hexagonal_structure": {"cell_A": [[10.171, 0.0, 0.0], [0.0, 11.745, 0.0], [0.0, 0.0, 9.129]], "fractional_positions": {"Zn": "0.9994 0.9991 0.9632; 0.1662 0.2537 0.9639; 0.9996 0.1655 0.2088; 0.0015 0.0009 0.4627; 0.1687 0.2458 0.4619; 0.9998 0.1694 0.7167; 0.1698 0.4111 0.7012; 0.1692 0.9192 0.2151; 0.9998 0.5019 0.4947; 0.1663 0.9228 0.7120; 0.3319 0.1657 0.2045; 0.4975 0.4223 0.2025; 0.4979 0.2519 0.4545; 0.3282 0.4982 0.9554; 0.5055 0.7479 0.9630; 0.4977 0.9149 0.2093; 0.4953 0.7513 0.4629; 0.5036 0.9150 0.7159; 0.8313 0.2531 0.9596; 0.6686 0.1678 0.2132; 0.6651 0.9987 0.4548; 0.8333 0.2459 0.4652; 0.6612 0.1657 0.7110; 0.8283 0.4139 0.7033; 0.6724 0.5037 0.9664; 0.8341 0.9178 0.2124; 0.6622 0.4966 0.4582; 0.8359 0.7504 0.4965; 0.6640 0.6641 0.7016; 0.8305 0.9238 0.7101", "Mg": "0.1692 0.4142 0.2246; 0.0002 0.5001 0.9366; 0.1622 0.7510 0.9438; 0.1636 0.7503 0.5115; 0.3320 0.9974 0.9583; 0.5028 0.2502 0.9706; 0.3347 0.0014 0.4682; 0.3372 0.1686 0.7204; 0.5035 0.4145 0.7228; 0.3362 0.6658 0.2078; 0.3374 0.5002 0.4697; 0.3376 0.6659 0.7187; 0.6694 0.9991 0.9705; 0.8326 0.4128 0.2209; 0.8358 0.7480 0.9329; 0.6635 0.6682 0.2229", "Zr": "0.9995 0.6674 0.2270", "O": "0.0008 0.9995 0.2346; 0.1672 0.2465 0.2336; 0.0014 0.1666 0.4886; 0.1681 0.4151 0.4705; 0.9990 0.0023 0.7356; 0.1684 0.2488 0.7371; 0.9988 0.1678 0.9812; 0.1641 0.4199 0.9989; 0.9999 0.4989 0.2414; 0.1703 0.7498 0.2280; 0.0027 0.6680 0.4600; 0.1670 0.9171 0.4812; 0.0002 0.4832 0.7248; 0.1801 0.7589 0.7295; 0.9980 0.6650 0.9982; 0.1662 0.9158 0.9891; 0.3353 0.0020 0.2397; 0.4977 0.2534 0.2215; 0.3364 0.1680 0.4941; 0.5014 0.4138 0.4974; 0.3359 0.0012 0.7323; 0.5021 0.2501 0.7483; 0.3330 0.1651 0.9761; 0.4995 0.4204 0.9730; 0.3349 0.5019 0.2452; 0.4970 0.7507 0.2343; 0.3316 0.6668 0.4906; 0.5015 0.9169 0.4867; 0.3327 0.4977 0.7251; 0.5030 0.7482 0.7363; 0.3311 0.6656 0.9804; 0.4988 0.9155 0.9830; 0.6652 0.9990 0.2238; 0.8353 0.2470 0.2396; 0.6624 0.1651 0.4793; 0.8316 0.4160 0.4719; 0.6654 0.0025 0.7463; 0.8288 0.2487 0.7301; 0.6695 0.1669 0.9894; 0.8377 0.4182 0.9961; 0.6655 0.4991 0.2318; 0.8312 0.7519 0.2444; 0.6649 0.6650 0.4700; 0.8327 0.9200 0.4800; 0.6693 0.5013 0.7375; 0.8191 0.7580 0.7220; 0.6733 0.6692 0.9982; 0.8361 0.9114 0.9865"}}, "run_times": ["one route's r²SCAN+rVV10 relaxations and elastic bands in our DFT code, with starts and steps from PET-MAD (95 atoms): 693 s on 8 vCPUs (AMD EPYC 9755).", "a search for paths with PET-MAD, and its r²SCAN+rVV10 saddles in our DFT code, 2 runs (95 atoms): 1,821 to 3,899 s each on 16 vCPUs (Intel Xeon 6975P-C).", "r²SCAN+rVV10 single points in our DFT code, with a search for lower electronic states and Bader charges (95 atoms): 956 s on 8 vCPUs (AMD EPYC 9755).", "the phases, bands and saddle relaxed again in r²SCAN, in our DFT code, with steps from PET-MAD (95 atoms): 531 s on 8 vCPUs (AMD EPYC 9755).", "r²SCAN single points in our DFT code, with a search for lower electronic states (95 atoms): 400 s on 8 vCPUs (AMD EPYC 9755).", "the phases, bands and saddle relaxed again in PBEsol, in our DFT code, with steps from PET-MAD (95 atoms): 615 s on 8 vCPUs (AMD EPYC 9755).", "PBEsol single points in our DFT code, with a search for lower electronic states (95 atoms): 97 s on 8 vCPUs (AMD EPYC 9755).", "the phases, bands and saddle relaxed again in LDA, in our DFT code, with steps from PET-MAD (95 atoms): 600 s on 8 vCPUs (AMD EPYC 9755).", "LDA single points in our DFT code, with a search for lower electronic states (95 atoms): 95 s on 8 vCPUs (AMD EPYC 9755).", "HSE06 single points in our DFT code, with a search for lower electronic states (95 atoms): 42 s on one H100.", "r²SCAN+rVV10 single points in our DFT code, with a search for lower electronic states and Berry phases (95 atoms): 425 s on 8 vCPUs (AMD EPYC 9755).", "r²SCAN single points in our DFT code, with a search for lower electronic states and Berry phases (95 atoms): 516 s on 8 vCPUs (AMD EPYC 9755).", "PBEsol single points in our DFT code, with a search for lower electronic states and Berry phases (95 atoms): 136 s on 8 vCPUs (AMD EPYC 9755).", "LDA single points in our DFT code, with a search for lower electronic states and Berry phases (95 atoms): 130 s on 8 vCPUs (AMD EPYC 9755)."]}